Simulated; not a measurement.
{"formula": "BaGa2B2O7", "space_group": "Cmcm", "property": "quasiparticle band gap", "method": {"name": "G₀W₀ from r²SCAN, without phonons or spin–orbit coupling, but for the values that name the coupling", "program": "dft", "known_error": "In our tests on 11 crystals to which it gave over 7 eV, G₀W₀ from r²SCAN missed the measured band gap by 0.45 eV on average and by up to 0.9, and was too wide in all five oxides and too narrow in three of four fluorides."}, "notes": ["For the gap with spin–orbit coupling, each band edge is moved as the coupling moves it in r²SCAN.", "Excitons absorb light below this gap: by some tens of meV in a covalent semiconductor, by up to several tenths of an eV in an oxide, and by 1 to 4 eV where molecular ions or separate groups, such as NO₂⁻ or VO₄³⁻, hold them.", "The DFT code gives the quasiparticle levels, and our own scripts extrapolate them in plane waves and k-points and interpolate them onto a denser mesh of k-points.", "Coordinates of k are in the reciprocal axes of the conventional cell."], "caution": "Some of these results are doubtful; see the notes after them.", "structure": {"cell": {"a": 11.707, "b": 8.73, "c": 5.81}, "sites": [["Ba", "4c", 0, 0.195, 0.25], ["Ga", "8g", 0.2085, 0.9191, 0.25], ["B", "8g", 0.1114, 0.6067, 0.25], ["O", "4c", 0, 0.6662, 0.25], ["O", "8e", 0.1336, 0, 0], ["O", "8g", 0.1336, 0.4531, 0.25], ["O", "8g", 0.1989, 0.7082, 0.25]], "relaxed_in": "r²SCAN", "starting_structure": "a measured one from the Crystallography Open Database"}, "values": {"band_gap_eV": 7.11, "gap_type": "indirect, but nearly direct", "valence_top_at": "near k = (0, 0.67, 0)", "conduction_bottom_at": "Γ", "least_direct_gap_eV": 7.15, "least_direct_gap_at": "Γ", "numerical_error_eV": 0.08, "quasiparticle_weight_at_valence_top": 0.79, "quasiparticle_weight_at_conduction_bottom": 0.85, "gap_between_the_same_states_in_r²SCAN_eV": 4.87, "gap_between_the_same_states_with_bare_exchange_eV": 14.6, "band_gap_with_spin_orbit_eV": 7.11, "least_direct_gap_with_spin_orbit_eV": 7.15}, "ground_state": {"method": "r²SCAN", "program": "dft", "energy_above_hull_meV_per_atom": 0, "band_gap_eV": 4.87, "magnetic_order": "none"}, "notes_on_the_results": {"notes": ["Other k-points, in another valley or along a flat band, lie so near an edge in energy that whether the gap is direct is too close to tell. Taken at face value, the valence band is 0.02 eV lower at a point near k = (0.44, 0, 0) than at a point near k = (0, 0.67, 0).", "On 27 k-points, with the screening and the empty bands cut off at 100 eV, G₀W₀'s gap is an unconverged 6.67 eV. Extrapolating the mesh, from 12 and 27 points, changes that by −0.01 eV. Extrapolating the basis, by runs with harder PAW files and cutoffs of up to 260 eV on a coarser mesh, and by a remainder that is fitted to higher cutoffs in small cells, changes it by +0.45 eV. The numerical error is about ±0.08 eV, mostly from the basis.", "Spin–orbit coupling changes r²SCAN's gap by under 0.02 eV."]}, "run_times": {"this_property": ["G₀W₀@r²SCAN quasiparticle energies with their ground state, 4 runs (24 atoms): from 9 s (2 k-points, 758 bands, 100 eV screening cutoff) to 70 s (2 k-points, 1,529 bands, 165 eV screening cutoff) on 4 vCPUs (AMD EPYC), summing to 2.3 min.", "G₀W₀@r²SCAN quasiparticle energies with their ground state, 2 runs (24 atoms): 24 s (3×3×3 k-mesh, 758 bands, 100 eV screening cutoff) and 57 s (2 k-points, 2,926 bands, 260 eV screening cutoff) on 16 vCPUs (AMD EPYC).", "r²SCAN single point with band energies (24 atoms, 36 k-points, bands at 9 k-points): 17 s on 4 vCPUs (AMD EPYC).", "r²SCAN+SOC single point with band energies (24 atoms, 36 k-points, with a search for the band edges over many further k-points): 21 s on 16 vCPUs (AMD EPYC).", "Together these used 38 vCPU-minutes."]}}